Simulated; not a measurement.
{"formula": "Mg2Zn3SeS4", "space_group": "I-4m2", "property": "point defect", "of": {"defect": "Li on Zn's site", "site": ["Zn", "4e", 0, 0, 0.4066]}, "method": {"name": "r²SCAN supercell at one k-point, searched from several starting structures in PBEsol, corrected for its size, and set against HSE06's band edges", "program": "VASP 6.6.1, with our DFT code for the band edges and the permittivity, and pydefect 0.10.1 for the correction", "known_error": "Twenty-four acceptors' levels were 0.26 eV from measured ones on average, and mostly too deep, and localised holes were up to 0.8 eV too deep; formation energies were 0.5 eV off for Schottky and Frenkel pairs, nearly all in halides, and a like calculation of neutral oxygen vacancies was 0.8 eV off."}, "notes": ["The remaining notes are on the crystal's structure and ground state.", "The gap in r²SCAN is typically 20 to 30% too narrow, by our tests."], "caution": "Some of these results are doubtful; see the notes after them.", "values": {"host_band_gap_eV": 3.53, "stable_charges": [1, 0, -1], "transition_levels": [{"charges": "+1/0", "above_valence_band_eV": null, "below_conduction_band_eV": null}, {"charges": "0/-1", "above_valence_band_eV": 0.59, "below_conduction_band_eV": 2.94, "kind": "hole localised at the defect"}], "formation_energy_with_fermi_level_at_valence_band_top_eV": {"+1": 1.21, "0": 1.26, "-1": 1.85}, "formation_energy_with_fermi_level_in_mid_gap_eV": 0.09, "growth_for_these_energies": {"favours_the_defect": "most", "chemical_potentials_from_elements_at_0_K_eV": {"Li": -2.14, "Zn": -1.7}, "in_equilibrium_with": ["the phases into which the crystal would decompose, in its place", "elemental Se", "solid ZnSe from the Materials Project", "solid Li₂Se from the Materials Project"]}, "unpaired_electrons": {"+1": 0, "0": 1, "-1": 0}, "capture_of_a_carrier": {"charge_before": 0, "captures": "electron", "zero_phonon_line_eV": 2.94, "relaxation_energy_eV": 0.52, "mean_phonon_energy_meV": 30, "huang_rhys_factor": 17.3, "classical_barrier_to_nonradiative_capture_eV": 2.81, "emission_peak_if_radiative_eV": 2.42, "emission_width_at_300_K_eV": 0.41}}, "structure": {"cell": {"a": 3.917, "c": 27.898}, "sites": [["Mg", "4e", 0, 0, 0.1925], ["Zn", "2a", 0, 0, 0], ["Zn", "4e", 0, 0, 0.4066], ["Se", "2c", 0, 0.5, 0.25], ["S", "4f", 0, 0.5, 0.0467], ["S", "4f", 0, 0.5, 0.6403]], "relaxed_in": "r²SCAN", "starting_structure": "a calculated one, made by putting other elements into a structure from the Materials Project or the Crystallography Open Database and relaxing it with the learned potential PET-OMat"}, "ground_state": {"method": "r²SCAN", "program": "our DFT code", "energy_above_hull_meV_per_atom": 41, "magnetic_order": "none"}, "notes_on_the_results": {"notes": ["Charges from +1 to −1 were calculated, in a supercell of 90 atoms whose images lie 11.7 Å apart. There, at one mean-value k-point, away from Γ, VASP relaxed ten defect structures with PBEsol, and then, with r²SCAN, the best at each charge that the defect held. A relaxation stops, often at its first step in the second functional, once it is predicted to gain under 4 meV more in the first or 8 meV in the second, and that gain is counted. One that runs out of steps may have up to 50 meV left. The size correction (after Kumagai and Oba) uses a static permittivity of 7.5 to 7.9 by axis. Of two sites it is on the one that is lowest at a charge of −1, by 0.03 eV in PBEsol. Its other charges were started only there, and on another site its levels may differ.", "Aligned by the mean electrostatic potential, HSE06's valence-band top lies 0.45 eV below r²SCAN's, and its conduction-band bottom 0.12 eV above r²SCAN's, whose gap is 2.96 eV with the supercell's settings. Unless it is said below, a deep level stays put while those edges move, so its depth changes by that edge's shift.", "The level (+1/0) isn't settled, since if the localised hole comes out too deep, it comes out too near the valence band. The crossing (+1/−1) doesn't depend on that, and lies 0.32 eV above the valence-band top. At the level (0/−1) the hole is localised on a single S (one with 1 Li and 3 Zn neighbours). Its energy is taken from the orbital that it empties, in the distorted cell with that orbital filled, since r²SCAN would spread it out, and moves with the valence-band top from r²SCAN to HSE06.", "At a charge of −1, it has 4 S at 2.41 Å, where Zn had 4 S at 2.35 Å. At a charge of +1, it has 4 S at 2.30 to 2.43 Å, where Zn had 4 S at 2.35 Å, and lies 0.5 Å off the site, and 2 S atoms have moved 0.9 Å off their sites, and two S have formed a bond of 2.12 Å. At a charge of 0 the defect has the localised hole. 55% of its orbital is on one S. The S's 3 bonds to Zn, of 2.30 Å, lengthen by 0.06 Å, and its bond to Li, of 2.41 Å, lengthens by 0.44 Å. The S moves 0.27 Å relative to those neighbours.", "These energies put the crystal 41 meV per atom above its competing phases of other formulas, so it is taken as level with them, which narrows the chemical potentials' range or fixes them.", "At a charge of 0 the defect can capture an electron from the conduction-band bottom, which frees 2.94 eV. The atoms then move, by 2.5 amu^½ Å in mass-weighted distance, and give 0.52 eV to phonons, so the emission peaks at 2.42 eV. Of that relaxation, 0.12 eV is the correction for the cell's size, mostly for the ions' polarisation beyond it. The motion and its forces are only those within the cell. By the forces that set off that motion, the phonons' mean energy is 30 meV, and so the Huang–Rhys factor is 17. That makes the band 0.29 eV wide at half its height in the cold, and 0.41 eV at 300 K. The two states' parabolas cross 2.8 eV up, which is the classical barrier to capture without light. Any error in HSE06's gap passes into these energies. Stiff modes rule the phonons' mean energy, so the Huang–Rhys factor is a lower bound. In our tests in GaN, this method's emission peaks were 0.15 to 0.9 eV too low.", "These numbers aren't settled, and are only for information. Counted from the valence-band top, the runs put the level (+1/0) at 0.06 eV.", "With the Fermi level less than 1.67 eV below the conduction-band bottom its energy is below zero, so it would form until it had pushed the Fermi level back.", "The charge 0 is stable by only 0.27 eV, which is within this method's error, so it may not be stable at all. This Li has no valence electron left to give once the defect's charge is −1, so at +1 the further holes are on the host's atoms. Only the nearest neighbours are listed, so longer bonds may be left out. HSE06 often makes so wide a gap too narrow, by a few tenths of an eV or, in the widest, by over 2 eV, so levels may lie further from one edge or both than is given, and one just inside the true gap may be missed. The edges' error also passes into the formation energies of charged states, and of those with a shallow or localised carrier."]}, "run_times": {"this_property": ["Our DFT code, r²SCAN single point (10 atoms, 49 k-points): 7 s on 4 vCPUs (AMD EPYC).", "Our DFT code, HSE06 single point with band energies (10 atoms, 49 k-points, bands at 2 k-points): 62 s on 16 vCPUs (AMD EPYC).", "Our DFT code, r²SCAN single point with band energies (10 atoms, 144 k-points, bands at 4 k-points): 10 s on 4 vCPUs (AMD EPYC).", "Our DFT code, r²SCAN DFPT Γ-point phonons, permittivity and Born charges with their ground state (10 atoms, 81 k-points, further k-points of its own for the field's response): 51 s on 4 vCPUs (AMD EPYC 9R45).", "pydefect, finite-size charge corrections, 16 runs: 2 to 7 s each on 4 vCPUs, summing to 52 s.", "Its runs, timed or not, include those on the perfect crystal, and any on an element, but not those behind its hull of competing phases."]}}